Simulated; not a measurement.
{"formula": "NiPdAu2", "space_group": "P4/mmm", "property": "Bader charges", "method": {"name": "r²SCAN, with Bader's analysis of the density", "program": "our DFT code", "known_error": "In our tests on over 100 crystals, our DFT code's and VASP's mean charges of an element differed by 0.01 e in the median, and by about 0.3 e at most, in perchlorates, where our DFT code's match a calculation with all the electrons."}, "notes": ["A Bader charge is not an oxidation state: in a salt it's usually smaller, and in an alloy it also counts how the atoms share the space.", "Our own script averages the atoms' charges, and gives any maximum of the density on a bond between two like atoms of a non-metal or metalloid to those atoms.", "Electrons between the atoms, as in an electride, count as an atom's unless the density has a maximum there.", "The values leave out spin–orbit coupling.", "The remaining notes are on the crystal's structure and ground state.", "r²SCAN can give a metal moments that are too large, or that the real one lacks, and can choose the wrong order."], "values": {"mean_charges_e": {"Ni": 0.43, "Pd": 0.05, "Au": -0.24}, "mean_basin_volumes_Å3": {"Ni": 10.5, "Pd": 15.2, "Au": 17.4}}, "structure": {"cell": {"a": 2.9, "c": 7.204}, "sites": [["Ni", "1a", 0, 0, 0], ["Pd", "1b", 0, 0, 0.5], ["Au", "2h", 0.5, 0.5, 0.231]], "relaxed_in": "r²SCAN", "starting_structure": "a calculated one from the Alexandria database"}, "ground_state": {"method": "r²SCAN", "program": "our DFT code", "energy_above_hull_meV_per_atom": 85, "magnetic_order": "antiferromagnetic"}, "run_times": {"this_property": ["Our DFT code, r²SCAN single point with Bader charges (8 atoms, 1,728 k-points, spin-polarised): 60 s on 16 vCPUs (AMD EPYC)."]}}